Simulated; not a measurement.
{"formula": "C19H10O3", "space_group": "P-1", "property": "electric field gradients and quadrupole couplings", "method": {"name": "r²SCAN+rVV10", "program": "dft", "known_error": "In our tests on 74 crystals, 83 quadrupole couplings of various elements lay typically 10% from the measured ones, and within 25% four times in five, though small ones can be far off."}, "notes": ["The gradients are for atoms at rest. Vzz is the tensor's principal value of largest size. A coupling is the size of eQVzz/h, for the isotope's tabulated quadrupole moment Q (Stone, IAEA, INDC(NDS)-0833, 2021). A site's number counts its element's sites in the structure's order.", "Our tests had no ²H. Where water or a CH₃, NH₃ or NH₄ group turns, a measured coupling is an average, and can be far smaller."], "caution": "The crystal's structure or ground state is in some doubt; see the notes after the results.", "structure": {"cell": {"a": 6.684, "b": 8.496, "c": 11.21, "alpha": 106.51, "beta": 91.68, "gamma": 100.21}, "sites": [["C", "2i", 0.1039, 0.4626, 0.3333], ["C", "2i", 0.1248, 0.5067, 0.2266], ["C", "2i", 0.1753, 0.6855, 0.2639], ["C", "2i", 0.1842, 0.7352, 0.3932], ["C", "2i", 0.1964, 0.7689, 0.0683], ["C", "2i", 0.2088, 0.8084, 0.1994], ["C", "2i", 0.2289, 0.8928, 0.0102], ["C", "2i", 0.2287, 0.9031, 0.4693], ["C", "2i", 0.2415, 0.9536, 0.6055], ["C", "2i", 0.2549, 0.9798, 0.2718], ["C", "2i", 0.2622, 0.0221, 0.4047], ["C", "2i", 0.2793, 0.0616, 0.0824], ["C", "2i", 0.2847, 0.1347, 0.6637], ["C", "2i", 0.293, 0.1043, 0.2104], ["C", "2i", 0.2973, 0.2014, 0.7935], ["C", "2i", 0.3125, 0.245, 0.5911], ["C", "2i", 0.3357, 0.3721, 0.8484], ["C", "2i", 0.3497, 0.4178, 0.645], ["C", "2i", 0.3608, 0.48, 0.7737], ["H", "2i", 0.0544, 0.345, 0.3522], ["H", "2i", 0.1036, 0.421, 0.1334], ["H", "2i", 0.1607, 0.6382, 0.0135], ["H", "2i", 0.2173, 0.8609, 0.9089], ["H", "2i", 0.2749, 0.1132, 0.8473], ["H", "2i", 0.309, 0.1594, 0.0372], ["H", "2i", 0.3334, 0.2342, 0.2655], ["H", "2i", 0.3448, 0.4228, 0.9493], ["H", "2i", 0.3646, 0.5003, 0.5863], ["H", "2i", 0.3868, 0.6144, 0.8162], ["O", "2i", 0.1409, 0.6002, 0.4362], ["O", "2i", 0.2185, 0.8533, 0.667], ["O", "2i", 0.3034, 0.1888, 0.4643]], "relaxed_in": "r²SCAN+rVV10", "starting_structure": "a measured one from the Crystallography Open Database"}, "values": {"sites": {"C1": {"Vzz_1e21_V_per_m2": -3.86, "asymmetry": 0.64}, "C2": {"Vzz_1e21_V_per_m2": 1.33, "asymmetry": 0.67}, "C3": {"Vzz_1e21_V_per_m2": 1.63, "asymmetry": 0.32}, "C4": {"Vzz_1e21_V_per_m2": -3.03, "asymmetry": 0.76}, "C5": {"Vzz_1e21_V_per_m2": 2.42, "asymmetry": 0.33}, "C6": {"Vzz_1e21_V_per_m2": 2.7, "asymmetry": 0.21}, "C7": {"Vzz_1e21_V_per_m2": 3.35, "asymmetry": 0.08}, "C8": {"Vzz_1e21_V_per_m2": 1.22, "asymmetry": 0.4}, "C9": {"Vzz_1e21_V_per_m2": 3.89, "asymmetry": 0.18}, "C10": {"Vzz_1e21_V_per_m2": 1.83, "asymmetry": 0.56}, "C11": {"Vzz_1e21_V_per_m2": -3.51, "asymmetry": 0.43}, "C12": {"Vzz_1e21_V_per_m2": 2.7, "asymmetry": 0.23}, "C13": {"Vzz_1e21_V_per_m2": 1.83, "asymmetry": 0.32}, "C14": {"Vzz_1e21_V_per_m2": 3.17, "asymmetry": 0.25}, "C15": {"Vzz_1e21_V_per_m2": 3.3, "asymmetry": 0.16}, "C16": {"Vzz_1e21_V_per_m2": -3.93, "asymmetry": 0.36}, "C17": {"Vzz_1e21_V_per_m2": 2.45, "asymmetry": 0.24}, "C18": {"Vzz_1e21_V_per_m2": 2.25, "asymmetry": 0.35}, "C19": {"Vzz_1e21_V_per_m2": 3.36, "asymmetry": 0.05}, "H1": {"Vzz_1e21_V_per_m2": 2.84, "asymmetry": 0.12, "isotope": "2H", "quadrupole_coupling_size_MHz": 0.196, "highest_NQR_line_MHz": 0.153}, "H2": {"Vzz_1e21_V_per_m2": 3.02, "asymmetry": 0.06, "isotope": "2H", "quadrupole_coupling_size_MHz": 0.208, "highest_NQR_line_MHz": 0.159}, "H3": {"Vzz_1e21_V_per_m2": 2.89, "asymmetry": 0.07, "isotope": "2H", "quadrupole_coupling_size_MHz": 0.2, "highest_NQR_line_MHz": 0.153}, "H4": {"Vzz_1e21_V_per_m2": 2.75, "asymmetry": 0.07, "isotope": "2H", "quadrupole_coupling_size_MHz": 0.19, "highest_NQR_line_MHz": 0.146}, "H5": {"Vzz_1e21_V_per_m2": 2.91, "asymmetry": 0.05, "isotope": "2H", "quadrupole_coupling_size_MHz": 0.201, "highest_NQR_line_MHz": 0.153}, "H6": {"Vzz_1e21_V_per_m2": 2.93, "asymmetry": 0.08, "isotope": "2H", "quadrupole_coupling_size_MHz": 0.203, "highest_NQR_line_MHz": 0.156}, "H7": {"Vzz_1e21_V_per_m2": 2.88, "asymmetry": 0.06, "isotope": "2H", "quadrupole_coupling_size_MHz": 0.199, "highest_NQR_line_MHz": 0.152}, "H8": {"Vzz_1e21_V_per_m2": 2.89, "asymmetry": 0.07, "isotope": "2H", "quadrupole_coupling_size_MHz": 0.2, "highest_NQR_line_MHz": 0.153}, "H9": {"Vzz_1e21_V_per_m2": 2.84, "asymmetry": 0.07, "isotope": "2H", "quadrupole_coupling_size_MHz": 0.197, "highest_NQR_line_MHz": 0.151}, "H10": {"Vzz_1e21_V_per_m2": 2.86, "asymmetry": 0.05, "isotope": "2H", "quadrupole_coupling_size_MHz": 0.197, "highest_NQR_line_MHz": 0.15}, "O1": {"Vzz_1e21_V_per_m2": 14.0, "asymmetry": 0.12, "Vzz_axis": "at 36° to its shortest bond (to C)", "isotope": "17O", "quadrupole_coupling_size_MHz": 8.69, "highest_NQR_line_MHz": 2.6}, "O2": {"Vzz_1e21_V_per_m2": -17.1, "asymmetry": 0.02, "Vzz_axis": "at 89° to its shortest bond (to C)", "isotope": "17O", "quadrupole_coupling_size_MHz": 10.6, "highest_NQR_line_MHz": 3.18}, "O3": {"Vzz_1e21_V_per_m2": 15.8, "asymmetry": 0.26, "Vzz_axis": "at 29° to its shortest bond (to C)", "isotope": "17O", "quadrupole_coupling_size_MHz": 9.8, "highest_NQR_line_MHz": 2.9}}}, "ground_state": {"method": "r²SCAN+rVV10", "program": "dft", "energy_above_hull_meV_per_atom": 233, "magnetic_order": "none"}, "notes_on_the_results": {"notes": ["By Löwdin's projections, O1's p orbital along the axis of Vzz holds 1.28 electrons, and the two across it 1.67 each on average; O2's p orbital along the axis of Vzz holds 1.85 electrons, and the two across it 1.46 each on average; O3's p orbital along the axis of Vzz holds 1.26 electrons, and the two across it 1.70 each on average. These counts move charge from anions to cations, so they compare only between sites with like neighbours, and to about 0.03 electron. In our tests such counts followed large changes of a gradient, but not always those of about 10%.", "The remaining notes are on the crystal's structure and ground state.", "Its volume ends 6% smaller than in the measured structure from which it began. The calculation leaves out thermal and zero-point expansion.", "In our tests on crystals of molecules, so narrow a gap in r²SCAN+rVV10 was typically 25 to 40% narrower than HSE06's, which may itself be too narrow."]}, "run_times": {"this_property": ["r²SCAN+rVV10 single point with electric field gradients (64 atoms, 72 k-points): 27 s on 16 vCPUs (AMD EPYC).", "r²SCAN+rVV10 single point (64 atoms, 72 k-points): 41 s on 16 vCPUs (AMD EPYC).", "Together these used 18 vCPU-minutes."]}}